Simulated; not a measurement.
{"formula": "Y2ScAs2", "space_group": "P4/mbm", "property": "plasma frequency and Fermi velocity", "method": {"name": "r²SCAN", "program": "The DFT code and BoltzTraP2 26.3.1", "known_error": "In our tests on 28 metals, its plasma frequencies missed the measured ones by 13% in the median and were mostly too high, most of all in the magnets Fe and FeSn, at 1.7 and 2.6 times the measured."}, "notes": ["BoltzTraP2 interpolated the bands from 105 irreducible k-points. The sums over the Fermi surface are at 300 K, without spin–orbit coupling. The plasma frequency is Drude's, unscreened. All electrons are taken to have one mean free path λ, which isn't calculated. Correlations that make electrons heavier are left out.", "These are the figures of the magnetic order that is given, and can change much with that order."], "caution": "The crystal's structure or ground state is in some doubt; see the notes after the results.", "values": {"plasma_frequency_eV": 2.2, "rms_fermi_velocity_1e5_m_per_s": 2.41, "resistivity_times_mean_free_path_1e-16_ohm_m2": 28.2, "lowest_plasma_frequency_eV": 2.12, "highest_plasma_frequency_eV": 2.24, "resistivity_times_mean_free_path_along_best_axis_1e-16_ohm_m2": 26.9, "resistivity_times_mean_free_path_along_worst_axis_1e-16_ohm_m2": 28.9, "spin_polarisation_of_current_percent": 34}, "structure": {"cell": {"a": 7.55, "c": 3.993}, "sites": [["Y", "4g", 0.1557, 0.6557, 0], ["Sc", "2b", 0, 0, 0.5], ["As", "4h", 0.3463, 0.8463, 0.5]], "relaxed_in": "r²SCAN", "starting_structure": "a calculated one from the Alexandria database"}, "ground_state": {"method": "r²SCAN", "program": "dft", "energy_above_hull_meV_per_atom": 82, "magnetic_order": "ferromagnetic"}, "notes_on_the_results": {"notes": ["The plasma frequency is 2.24 eV in the ab plane and 2.12 along c, with a root mean square of 2.20.", "The resistivity times λ is 28.9 × 10⁻¹⁶ Ω m² in the ab plane and 26.9 along c, with a harmonic mean of 28.2.", "The mean plasma frequency is 1.81 eV for the majority spin and 1.26 eV for the minority spin, which add in squares. In these sums the two spins have 0.54 and 0.19 states per eV and atom, with root-mean-square velocities of 2.30 and 2.69 × 10⁵ m/s. With one relaxation time, the current's spin polarisation is 34%, in favour of the majority spin.", "The remaining notes are on the crystal's structure and ground state.", "DFT often gives a metal weak moments that the real one lacks, so this one's may not be real."]}, "run_times": {"this_property": ["r²SCAN single point with band energies, 3 runs (10 atoms, 400 k-points, spin-polarised): from 22 s (bands at 46 k-points) to 42 s (bands at 320 k-points) on 16 vCPUs (Intel Xeon), summing to 1.7 min.", "BoltzTraP2, band interpolation and Boltzmann transport, 2 runs (10 atoms, 12 bands): 4 s (46 irreducible k-points) and 4 s (105 irreducible k-points) on 4 vCPUs (AMD EPYC).", "Together these used 28 vCPU-minutes."]}}